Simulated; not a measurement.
{"formula": "C4H8ClN3O", "space_group": "P2_1/c", "property": "refractive index and optical absorption", "method": {"name": "r²SCAN+rVV10 by independent particles, moved to HSE06's gap, without excitons, local fields, phonons or spin–orbit coupling", "program": "dft", "known_error": "In our tests on three crystals of molecules or rare-gas atoms the refractive index was 6 to 9% too high, partly because their relaxed cells are denser than the measured ones."}, "notes": ["Local fields, which are strong in a molecule or a molecular ion, would lower the index most along its bonds, and can halve the birefringence, though they hardly changed a carbonate's.", "The onsets rest on HSE06's gap, which is too narrow in such crystals, and leave out excitons, which lower a real edge and so take back much of that error, or reverse it. In our two tests, that gap lay 0.3 and 0.4 eV above the measured edge of absorption.", "Coordinates of k are in the reciprocal axes of the conventional cell.", "The remaining notes are on the crystal's structure and ground state.", "In a crystal of molecules, the gap in r²SCAN+rVV10 was typically 35 to 45% narrower than by G₀W₀ in our tests."], "structure": {"cell": {"a": 8.387, "b": 7.698, "c": 12.09, "beta": 125.07}, "sites": [["C", "4e", 0.0955, 0.2415, 0.1968], ["C", "4e", 0.1567, 0.0729, 0.1683], ["C", "4e", 0.1744, 0.5531, 0.1823], ["C", "4e", 0.2812, 0.2049, 0.6184], ["H", "4e", 0.0633, 0.7503, 0.36], ["H", "4e", 0.0256, 0.5921, 0.1419], ["H", "4e", 0.1596, 0.2543, 0.3048], ["H", "4e", 0.2264, 0.6323, 0.1346], ["H", "4e", 0.2653, 0.576, 0.2915], ["H", "4e", 0.3278, 0.0285, 0.0925], ["H", "4e", 0.3868, -0.0071, 0.5783], ["H", "4e", 0.4549, 0.1947, 0.5506], ["O", "4e", 0.1159, 0.5732, 0.6805], ["N", "4e", 0.1749, 0.1293, 0.6541], ["N", "4e", 0.2694, 0.1185, 0.1229], ["N", "4e", 0.3813, 0.1256, 0.5807], ["Cl", "4e", 0.4179, 0.7108, 0.5482]], "relaxed_in": "r²SCAN+rVV10", "starting_structure": "a measured one from the Crystallography Open Database"}, "values": {"refractive_index_at_long_wavelengths": 1.66, "electronic_permittivity": 2.76, "refractive_index_at_589_nm": 1.68, "refractive_index_at_589_nm_by_polarisation": {"at 55° from c": 1.53, "along b": 1.74, "at 20° from a": 1.77}, "birefringence_at_long_wavelengths": 0.225, "birefringence_at_589_nm": 0.242, "abbe_number": 42, "onset_of_direct_absorption_at_1_per_μm_eV": 5.46, "onset_above_band_gap_eV": 0.05, "onset_of_direct_absorption_at_10_per_μm_eV": 5.67, "direct_absorption_at_589_nm_per_μm": 0, "efficiency_of_an_ideal_solar_cell_0.5_μm_thick_by_direct_absorption_percent": 0.0}, "ground_state": {"method": "r²SCAN+rVV10", "program": "dft", "energy_above_hull_meV_per_atom": 140, "magnetic_order": "none"}, "notes_on_the_results": {"notes": ["Every transition is moved up by 1.04 eV, which makes the least direct gap 5.40 eV, as in HSE06. That is also its band gap.", "The transition across r²SCAN+rVV10's least direct gap, at the zone-boundary point k = (0.5, 0, 0), is forbidden or nearly so: its Kane energy 2|p|²/m is under 0.01 eV. The first transition at that point whose mean Kane energy is 1 eV or more lies 1.41 eV higher.", "Some polarisation reaches 1 per μm at 5.44 eV, and at 5.70 eV all of them do, a spread of 0.25 eV. The first polarisation lies at 14° from a and the last at 49° from c, 90° apart.", "Up to 12 eV, the mean ε₂, smoothed by 0.1 eV, has peaks of 1.2 at 5.9 eV, 4.1 at 7.2 eV and 3.2 at 10.7 eV."]}, "run_times": {"this_property": ["HSE06 single point with band energies (68 atoms, 8 k-points, bands at 4 k-points): 32 s on 16 vCPUs (AMD EPYC).", "r²SCAN+rVV10 single point with independent-particle optics (68 atoms, 36 k-points, 18-point k-mesh for the optics, 263 bands, k·p interpolation between the k-points): 41 s on 16 vCPUs (AMD EPYC).", "r²SCAN+rVV10 single point with independent-particle optics (68 atoms, 36 k-points, 1 k-point for the optics, 101 empty bands): 26 s on 16 vCPUs (AMD EPYC).", "Together these used 26 vCPU-minutes."]}}